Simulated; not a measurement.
{"formula": "Nb2PtSi2", "space_group": "C2/m", "property": "orbital make-up of the electronic states", "method": {"name": "r²SCAN, with Löwdin's projections of the states", "program": "our DFT code", "known_error": "In our tests on 61 crystals, our DFT code and VASP agreed within 0.05 eV on a centre and 1 point on a share nine times in ten, but another choice of orbitals often changes a share by 10 to 60% of itself, and typically moves a centre by 0.1 eV, or by 0.3 for an early metal's d and 0.7 for a metal's p."}, "notes": ["Our DFT code projects the states on free atoms' orbitals, made orthogonal by Löwdin's method, and our own script averages over energy, so counts and shares are approximate.", "A shell's centre is the mean energy of the middle 80% of its filled states, over all its element's atoms, and its marks are the means around their 10% and 90% points. Its count includes its share of the bonds, so a formally empty shell has one too.", "Energies are from the Fermi level, and states are counted down to −12 eV, or −17 for Nb 4d and Si 3p. A shell may have gaps between its marks, so its centre is a mean and needn't be a level. Weight in a distant band can pull a mark far out, and the centre too.", "Densities of states are of both spins, and are converged to about 5%, except beside narrow peaks and in dips. Those at the Fermi level are averaged over about 0.1 eV, so beside a steep edge they take in its tail.", "The rest of the states lies in shells that aren't named, such as most elements' outer s, or in no orbital, as between the atoms. Most metals' empty p shells aren't projected on, so their neighbours' counts and shares take in part of that weight.", "These states are calculated without spin–orbit coupling, which would split Pt 5d."], "values": {"filled_shells": {"Nb 4d": {"electrons_per_atom": 4.4, "centre_eV": -2.76, "lower_mark_eV": -6.8, "upper_mark_eV": -0.7}, "Pt 5d": {"electrons_per_atom": 8.9, "centre_eV": -4.95, "lower_mark_eV": -7.1, "upper_mark_eV": -2.2}, "Si 3p": {"electrons_per_atom": 2.9, "centre_eV": -4.61, "lower_mark_eV": -8.0, "upper_mark_eV": -1.7}}, "states_at_the_fermi_level_per_eV_per_atom": 0.19, "mean_states_per_eV_per_atom_in_ranges_from_the_fermi_level": {"−1.5 to 0 eV": 0.47, "−0.3 to 0 eV": 0.24, "0 to 0.3 eV": 0.37, "0 to 1.5 eV": 0.62}, "shares_at_the_fermi_level_percent": {"Nb 4d": 76, "Si 3p": 9, "Pt 5d": 9, "the rest": 6}, "states_at_the_fermi_level_per_eV_per_atom_of_its_element": {"Nb 4d": 0.37, "Pt 5d": 0.086, "Si 3p": 0.046}}, "structure": {"cell": {"a": 10.166, "b": 3.746, "c": 9.326, "beta": 119.17}, "sites": [["Nb", "4i", 0.0288, 0, 0.1851], ["Nb", "4i", 0.1967, 0, 0.599], ["Pt", "4i", 0.2956, 0, 0.1536], ["Si", "4i", 0.3679, 0, 0.9392], ["Si", "4i", 0.4663, 0, 0.607]], "relaxed_in": "r²SCAN", "starting_structure": "a calculated one from the Alexandria database"}, "ground_state": {"method": "r²SCAN", "program": "our DFT code", "energy_above_hull_meV_per_atom": 42, "magnetic_order": "none"}, "notes_on_the_results": {"notes": ["Within 1.5 eV of the Fermi level the density of states, per eV and atom and averaged over about 0.1 eV, is highest (0.94) at +1.30 eV. Within 1.5 eV of the Fermi level it is lowest (0.17) at −0.05 eV."]}, "run_times": {"this_property": ["Our DFT code, r²SCAN single point with density of states (10 atoms, 10×10×10 k-mesh, 19×19×19 k-mesh for the density of states): 3.3 min on 16 vCPUs (Intel Xeon)."]}}